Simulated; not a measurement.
{"formula": "HfNb3V8", "space_group": "P3m1", "property": "relaxed structure and formation energy", "method": {"name": "r²SCAN", "program": "dft", "known_error": "On alloys and other crystals with few anions or none in our tests, it missed measured formation enthalpies by 0.05 eV per atom and volumes by 1.5% on average. Its competing phases and elements may have used any of our builds. Put on one zero, their energies agreed within 0.13 meV per atom in nine of ten, but about one magnetic run in fifty ended in another state."}, "notes": ["A learned potential took the relaxation's first steps, and DFT finished it. No distortion of lower symmetry was looked for, except any that an order of spins or orbitals brings, so the crystal may be unstable against one.", "The values with spin–orbit coupling rest on a further run, with no atom moved. All the others leave it out.", "The hull is built from a list of measured and predicted phases of these elements, in the same method. Most of those were relaxed by a learned potential and then loosely by DFT, which in a few left the potential's cell as it was.", "In our tests the cohesive energies of 22 transition metals missed by 0.4 eV per atom on average, and a compound carries its elements' errors in proportion.", "The states at the Fermi level are averaged over about 0.1 eV.", "A label such as Nb1 counts that element's sites, in the structure's order.", "The formation energy is relative to hcp Hf, bcc Nb and bcc V.", "Our list of phases has no other structure of this formula, so none was compared."], "values": {"formation_energy_eV_per_atom": -0.041, "energy_above_hull_meV_per_atom": 6, "cohesive_energy_eV_per_atom": 5.29, "band_gap_eV": 0.0, "states_at_fermi_level_per_eV_per_atom": 1.26, "unenhanced_sommerfeld_coefficient_mJ_per_K2_per_mol_of_atoms": 2.97, "density_g_per_cm3": 7.82, "volume_Å3_per_atom": 15.3, "magnetic_order": "none", "formation_energy_with_spin_orbit_eV_per_atom": -0.043, "band_gap_with_spin_orbit_eV": 0.0, "states_at_fermi_level_with_spin_orbit_per_eV_per_atom": 1.24, "dimensions_of_bonding": 3, "is_polar": true, "nearest_neighbours_Å": {"V–V": 2.5, "Nb–V": 2.88, "Hf–V": 2.95}, "neighbours": {"Hf": "12 V (3 at 2.95, 6 at 2.98 and 3 at 2.99 Å) and 4 Nb (1 at 3.07 and 3 at 3.13 Å)", "Nb1": "12 V (3 at 2.88, 6 at 2.98 and 3 at 2.99 Å), 1 Hf at 3.07 Å and 3 Nb at 3.11 Å", "Nb2": "12 V (3 at 2.90, 6 at 2.96 and 3 at 2.99 Å) and 4 Nb (1 at 3.03 and 3 at 3.11 Å)", "Nb3": "12 V (3 at 2.96, 6 at 2.98 and 3 at 3.00 Å), 1 Nb at 3.03 Å and 3 Hf at 3.13 Å", "V1": "6 V (3 at 2.50 and 3 at 2.51 Å) and 6 Nb at 2.99 Å [icosahedron]", "V2": "6 V (3 at 2.54 and 3 at 2.55 Å), 3 Hf at 2.99 Å and 3 Nb at 3.00 Å [icosahedron]", "V3": "6 V (3 at 2.51, 1 at 2.55 and 2 at 2.60 Å), 4 Nb (1 at 2.90, 1 at 2.96 and 2 at 2.98 Å) and 2 Hf at 2.98 Å [icosahedron]", "V4": "6 V at 2.50 to 2.59 Å, 5 Nb (1 at 2.88, 2 at 2.96 and 2 at 2.98 Å) and 1 Hf at 2.95 Å [icosahedron]"}, "lowest_mixture_of_other_formulas": [{"formula": "NbV2", "space_group": "P6_3/mmc", "share_of_atoms": 0.75, "formation_energy_eV_per_atom": -0.063, "structure_is_by_analogy": true}, {"formula": "V", "share_of_atoms": 0.167}, {"formula": "Hf", "share_of_atoms": 0.083}], "energy_above_that_mixture_meV_per_atom": 6}, "structure": {"cell": {"a": 5.11, "c": 8.121}, "sites": [["Hf", "1a", 0, 0, 0], ["Nb", "1a", 0, 0, 0.3776], ["Nb", "1b", "1/3", "2/3", 0.4989], ["Nb", "1b", "1/3", "2/3", 0.8726], ["V", "1c", "2/3", "1/3", 0.4372], ["V", "1c", "2/3", "1/3", 0.9366], ["V", "3d", 0.497, 0.503, 0.1899], ["V", "3d", 0.8359, 0.1641, 0.6833]], "relaxed_in": "r²SCAN", "before_relaxation": {"source": "a calculated one from the Open Quantum Materials Database", "space_group": "P3m1", "cell": {"a": 5.095, "c": 8.174}, "sites": [["Hf", "1a", 0, 0, 0], ["Nb", "1a", 0, 0, 0.3771], ["Nb", "1b", "1/3", "2/3", 0.4994], ["Nb", "1b", "1/3", "2/3", 0.8723], ["V", "1c", "2/3", "1/3", 0.4374], ["V", "1c", "2/3", "1/3", 0.9367], ["V", "3d", 0.4969, 0.5031, 0.1898], ["V", "3d", 0.8359, 0.1641, 0.6838]]}}, "notes_on_the_results": {"notes": ["The relaxed crystal is itself among the listed phases, one from OQMD.", "No lower state came from starting with parallel or opposed spins."]}, "run_times": {"relaxation_and_ground_state": ["The learned potential PET-OMat, first guess at the structure, which DFT may not use (12 atoms): 7 s on 4 vCPUs (AMD EPYC).", "r²SCAN single point, 16 runs (12 atoms): from 16 s (240 k-points, light settings) to 45 s (576 k-points) on 4 vCPUs (AMD EPYC), summing to 9.7 min.", "r²SCAN single point, 4 runs (12 atoms, 240 k-points, spin-polarised, light settings): 23 to 37 s each on 16 vCPUs (AMD EPYC), summing to 2.0 min.", "r²SCAN relaxation (12 atoms, 243 k-points, 5 steps): 16 s on 16 vCPUs (AMD EPYC).", "r²SCAN single point with band energies (12 atoms, 288 k-points, bands at 173 k-points): 21 s on 16 vCPUs (AMD EPYC).", "r²SCAN single point with density of states (12 atoms, 144 k-points, 1,152-point k-mesh for the density of states): 16 s on 16 vCPUs (AMD EPYC).", "r²SCAN+SOC single point with density of states (12 atoms, 144 k-points, 1,152-point k-mesh for the density of states): 46 s on 16 vCPUs (AMD EPYC).", "Together these used 98 vCPU-minutes."]}}